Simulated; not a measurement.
{"formula": "EuAuIn", "space_group": "Pnma", "property": "magnetic moments under pressure", "method": {"name": "r²SCAN, from cells of slightly less and more volume with the shape and atoms relaxed, at 0 K", "program": "dft", "known_error": "In our tests of r²SCAN on three strongly magnetic metals, the net moment's fall with pressure was within 12% of the measured one in two of them, but three times too small in YFe₂, and in 29 crystals whose d ln m/d ln V was 1 or more, another meta-GGA found no magnetic order in half, and typically differed by a factor of two in the rest."}, "notes": ["The values leave out spin–orbit coupling.", "The remaining notes are on the crystal's structure and ground state.", "r²SCAN puts Eu's filled 4f levels too high, which narrows the gap of a compound of divalent Eu or closes it, and its volume can be 5% too small.", "r²SCAN can choose the wrong magnetic order in a metal."], "caution": "The crystal's structure or ground state is in some doubt; see the notes after the results.", "structure": {"cell": {"a": 7.581, "b": 4.747, "c": 8.362}, "sites": [["Eu", "4c", 0.0221, 0.25, 0.1888], ["Au", "4c", 0.2796, 0.25, 0.8904], ["In", "4c", 0.1636, 0.25, 0.5693]], "relaxed_in": "r²SCAN", "starting_structure": "a measured one from the Crystallography Open Database"}, "values": {"log_moment_slope_with_log_volume": 0.04, "hydrostatic_bulk_modulus_GPa": 62.6}, "ground_state": {"method": "r²SCAN", "program": "dft", "energy_above_hull_meV_per_atom": 0, "magnetic_order": "antiferromagnetic", "kind_of_order_is_decided_in_this_method": false}, "notes_on_the_results": {"notes": ["With 2% less and more volume (steps of 0.02 in ln V), and the shape and atoms relaxed, in the same magnetic order, the pressure changes by +1.32 and −1.19 GPa, which is a bulk modulus of 62.6 GPa. Each 1% of volume changes a by 0.43%, b by 0.27% and c by 0.29%.", "The integral of the spin density's size, which is 2.40 μB per atom, changes by −0.09% when squeezed and by +0.09% when stretched, so d ln m/d ln V is 0.04.", "The remaining notes are on the crystal's structure and ground state.", "The magnetic order is undecided, since the lowest states are too close to rank with confidence.", "In its magnetic order, a distortion strains the crystal by up to 0.2%, which is averaged out in the structure that is given.", "Spin–orbit coupling takes the ground state's density of states at the Fermi level from 0.60 to 0.88 per eV per atom. So large a change may come from a sharp peak, and is then unreliable."]}, "run_times": {"this_property": ["r²SCAN relaxation in a fixed cell, 7 runs (24 atoms, 144 k-points, spin-polarised): from 86 s (1 step) to 3.8 min (4 steps) on 16 vCPUs (AMD EPYC), summing to 17 min."]}}